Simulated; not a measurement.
{"formula": "TiH2", "space_group": "Fm-3m", "property": "relaxed structure and ground state", "method": {"name": "PBE", "program": "dft", "in_general": "The crystal is relaxed with density functional theory in a plane-wave PAW code, using PBE, a GGA functional, with spin. DFT starts from a learned potential's guess (PET-MAD or PET-OMat) where that lies near the starting structure, and from the starting structure too where the guess goes far. A few collinear magnetic orders are tried wherever a moment survives, and the relaxation keeps the starting symmetry unless such an order lowers it. All this is at 0 K, for perfectly ordered crystals, without zero-point energy, spin–orbit coupling, a Hubbard U or long-range dispersion forces."}, "values": {"volume_Å3_per_atom": 7.21, "density_g_per_cm3": 3.83, "formation_energy_eV_per_atom": -0.492, "band_gap_eV": 0.0, "magnetic_order": "none"}, "structure": {"cell": {"a": 4.422}, "sites": [["Ti", "4a", 0, 0, 0], ["H", "8c", 0.25, 0.25, 0.25]], "relaxed_in": "PBE", "starting_structure": "a calculated one from the Materials Project", "before_relaxation": {"space_group": "Fm-3m", "cell": {"a": 4.409}, "sites": [["Ti", "4a", 0, 0, 0], ["H", "8c", 0.25, 0.25, 0.25]]}}, "measured": ["Measured at an unlisted temperature, in space group I4/mmm: a = 3.193 Å and c = 4.267 Å (Yakel, Acta Crystallographica 11, 46, 1958; COD 2310984). That crystal had deuterium in place of hydrogen. The relaxed volume is 0.6% smaller. The relaxed crystal is more symmetric than the measured one: its cell's shape differs by strains of up to 3.8%."], "notes_on_the_results": {"notes": ["Relaxed TiH₂: space group Fm-3m, 3 atoms in the primitive cell, 7.21 Å³ per atom, 3.83 g/cm³", "Neighbours: Ti has 8 H at 1.91 Å and 12 Ti at 3.13 Å [TiH₈ cube]. H has 4 Ti at 1.91 Å.", "Formation energy: −0.492 eV per atom, from hcp Ti (space group P6_3/mmc) and H₂ molecules.", "Magnetism: no moments.", "This is the lowest state found from five collinear starts. On the structure relaxed from parallel spins, rougher runs with fewer k-points give the states these energies in meV per Ti: parallel, −2.0; no moments, 0. With each relaxed and with the full k-points, the lowest of them loses its moments.", "Band gap (PBE): none, so it is a metal. The density of states at the Fermi level, averaged over about 0.1 eV, is 0.70 per eV per atom."]}, "run_times": {"this_calculation": ["The learned potential PET-MAD, first guess at the structure, which DFT may not use (3 atoms): 11 s on 4 vCPUs (AMD EPYC).", "PBE single point, 8 runs: from 2 s (3 atoms, 432 k-points, spin-polarised) to 3 s (6 atoms, 864 k-points, spin-polarised, light settings) on 4 vCPUs (AMD EPYC), summing to 18 s.", "PBE relaxation, 4 runs (3 atoms): from 3 s (12×12×12 k-mesh, 4 steps) to 6 s (21×21×21 k-mesh, spin-polarised, 5 steps) on 4 vCPUs (AMD EPYC), summing to 19 s.", "PBE single point with band energies (3 atoms, 2,000 k-points, bands at 298 k-points): 3 s on 4 vCPUs (AMD EPYC).", "Together these used 3.4 vCPU-minutes."]}}